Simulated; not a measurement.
{"formula": "RbTaF6", "space_group": "R-3", "property": "relaxed structure and formation energy", "method": {"name": "r²SCAN", "program": "dft", "known_error": "On oxides and halides in our tests, it missed measured formation enthalpies by 0.07 eV per atom and volumes by 1% on average. Its competing phases and elements may have used any of our builds. Put on one zero, their energies agreed within 0.13 meV per atom in nine of ten, but about one magnetic run in fifty ended in another state."}, "notes": ["The values with spin–orbit coupling rest on a further run, with no atom moved. All the others leave it out.", "The hull is built from a list of measured and predicted phases of these elements, in the same method. Most of those were relaxed by a learned potential and then loosely by DFT, which in a few left the potential's cell as it was.", "In our tests the cohesive energies of 22 transition metals missed by 0.4 eV per atom on average, and a compound carries its elements' errors in proportion.", "The formation energy is relative to bcc Rb, bcc Ta and F₂ molecules.", "The gap of a halide in r²SCAN is typically 25 to 35% too narrow, by our tests.", "With spin–orbit coupling a gap in r²SCAN is usually too narrow, so it needn't be nearer the real one than the gap without."], "values": {"formation_energy_eV_per_atom": -3.523, "energy_above_hull_meV_per_atom": 0, "cohesive_energy_eV_per_atom": 5.27, "band_gap_eV": 7.11, "gap_is_direct": false, "least_direct_gap_eV": 7.15, "density_g_per_cm3": 4.87, "volume_Å3_per_atom": 16.21, "magnetic_order": "none", "formation_energy_with_spin_orbit_eV_per_atom": -3.522, "band_gap_with_spin_orbit_eV": 6.99, "least_direct_gap_with_spin_orbit_eV": 7.02, "dimensions_of_bonding": 3, "is_polar": false, "nearest_neighbours_Å": {"Ta–F": 1.91, "Rb–F": 2.95}, "neighbours": {"Rb": "12 F (6 at 2.95 and 6 at 3.15 Å) [RbF₁₂ cuboctahedron]", "Ta": "6 F at 1.91 Å [TaF₆ octahedron]", "F": "1 Ta at 1.91 Å and 2 Rb at 2.95 and 3.15 Å"}, "shortest_distances_of_other_pairs_Å": {"Rb–Ta": 3.87}, "lowest_mixture_of_other_formulas": [{"formula": "Rb2TaF7", "space_group": "Pmmn", "share_of_atoms": 0.625, "formation_energy_eV_per_atom": -3.463, "structure_is_from": "the Materials Project"}, {"formula": "TaF5", "space_group": "C2/m", "share_of_atoms": 0.375, "formation_energy_eV_per_atom": -3.468, "structure_is_from": "the Materials Project"}], "energy_above_that_mixture_meV_per_atom": -58}, "structure": {"cell": {"a": 7.618, "c": 7.742}, "sites": [["Rb", "3a", 0, 0, 0], ["Ta", "3b", 0, 0, 0.5], ["F", "18f", 0.0589, 0.225, 0.6455]], "relaxed_in": "r²SCAN", "before_relaxation": {"source": "a calculated one, made by putting other elements into a structure from the Materials Project or the Crystallography Open Database and relaxing it with the learned potential PET-OMat", "space_group": "R-3", "cell": {"a": 7.907, "c": 8.12}, "sites": [["Rb", "3a", 0, 0, 0], ["Ta", "3b", 0, 0, 0.5], ["F", "18f", 0.0862, 0.2256, 0.6397]]}}, "notes_on_the_results": {"notes": ["DFT reaches this structure both by itself and after a learned potential has taken the relaxation's first steps. No distortion of lower symmetry was looked for, except any that an order of spins or orbitals brings, so the crystal may be unstable against one.", "Another structure of this formula, one built by analogy with a form of LiTaF₆, in space group R-3 too but with its atoms arranged differently, lies 29 meV per atom above the crystal.", "No moments survive from a start with parallel spins.", "The band gap is indirect, from a point near k = (0, 0.22, 0.03) to the zone-boundary point k = (0.5, 0.5, 0). The least direct gap lies at the zone-boundary point k = (0.5, 0.5, 0). Here k is in the reciprocal axes of the conventional cell."]}, "run_times": {"relaxation_and_ground_state": ["r²SCAN single point, 4 runs (8 atoms): from 6 s (54 k-points) to 10 s (320 k-points) on 4 vCPUs (Intel Xeon), summing to 32 s.", "r²SCAN relaxation, 2 runs (8 atoms): 10 s (54 k-points, 6 steps) and 15 s (81 k-points, 5 steps) on 4 vCPUs (Intel Xeon).", "r²SCAN single point with band energies, 2 runs (8 atoms, 81 k-points): 7 s (bands at 22 k-points) and 15 s (bands at 79 k-points) on 4 vCPUs (Intel Xeon).", "r²SCAN+SOC single point with band energies (8 atoms, 54 k-points, bands at 10 k-points): 11 s on 4 vCPUs (Intel Xeon).", "r²SCAN+SOC single point with band energies (8 atoms, 54 k-points, with a search for the band edges over many further k-points): 13 s on 16 vCPUs (Intel Xeon).", "Together these used 9.5 vCPU-minutes."]}}